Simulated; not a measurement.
{"formula": "Y2TiPt4Ge3", "space_group": "P-4m2", "property": "electric field gradients and quadrupole couplings", "method": {"name": "r²SCAN", "program": "dft", "known_error": "These runs use the DFT code's usual PAW data, as the ground state did."}, "notes": ["The gradients are for atoms at rest. Vzz is the tensor's principal value of largest size. A coupling is the size of eQVzz/h, for the isotope's tabulated quadrupole moment Q (Stone, IAEA, INDC(NDS)-0833, 2021). A site's number counts its element's sites in the structure's order.", "Spin–orbit coupling is left out, which can move the gradients at and beside Pt. In our tests it moved some heavy elements' by next to nothing, and Bi's in Bi₂Se₃ by over half.", "The gradients are those of the magnetic state, whose order, uneven filling of the orbitals or slight distortion can give a site a gradient or an asymmetry that the structure's symmetry forbids. Where it makes a site's atoms differ, the largest is given. An NQR line leaves out the hyperfine field of that order, which would split it."], "caution": "Some of these results are doubtful; see the notes after them.", "values": {"sites": {"Y": {"Vzz_1e21_V_per_m2": -3.86, "asymmetry": 0.38}, "Ti": {"Vzz_1e21_V_per_m2": -1.13, "asymmetry": 0.0, "isotope": "49Ti", "quadrupole_coupling_size_MHz": 6.78, "highest_NQR_line_MHz": 1.45}, "Pt1": {"Vzz_1e21_V_per_m2": -9.46, "asymmetry": 0.0, "Vzz_axis": "along c"}, "Pt2": {"Vzz_1e21_V_per_m2": -8.77, "asymmetry": 0.0, "Vzz_axis": "along c"}, "Pt3": {"Vzz_1e21_V_per_m2": 17.2, "asymmetry": 0.12, "Vzz_axis": "at right angles to c"}, "Ge1": {"Vzz_1e21_V_per_m2": 5.89, "asymmetry": 0.0, "isotope": "73Ge", "quadrupole_coupling_size_MHz": 27.9, "highest_NQR_line_MHz": 4.66}, "Ge2": {"Vzz_1e21_V_per_m2": -3.74, "asymmetry": 0.35, "isotope": "73Ge", "quadrupole_coupling_size_MHz": 17.7, "highest_NQR_line_MHz": 2.93}}}, "structure": {"cell": {"a": 4.098, "c": 10.95}, "sites": [["Y", "2g", 0, 0.5, 0.2643], ["Ti", "1a", 0, 0, 0], ["Pt", "1c", 0.5, 0.5, 0.5], ["Pt", "1d", 0, 0, 0.5], ["Pt", "2g", 0, 0.5, 0.8599], ["Ge", "1b", 0.5, 0.5, 0], ["Ge", "2g", 0, 0.5, 0.6391]], "relaxed_in": "r²SCAN", "starting_structure": "a calculated one from the Alexandria database"}, "ground_state": {"method": "r²SCAN", "program": "dft", "energy_above_hull_meV_per_atom": 88, "magnetic_order": "ferromagnetic", "kind_of_order_is_decided_in_this_method": false}, "notes_on_the_results": {"notes": ["By Löwdin's projections in the DFT code, Pt1's d orbitals hold 8.98 electrons, and dxy + dx²−y² − (dxz + dyz)/2 − dz² is +0.01, with z along the axis of Vzz; Pt2's d orbitals hold 8.98 electrons, and dxy + dx²−y² − (dxz + dyz)/2 − dz² is −0.03, with z along the axis of Vzz; Pt3's d orbitals hold 8.91 electrons, and dxy + dx²−y² − (dxz + dyz)/2 − dz² is +0.01, with z along the axis of Vzz. These counts move charge from anions to cations, so they compare only between sites with like neighbours, and to about 0.03 electron. A positive imbalance makes Vzz more positive, but uneven p orbitals, which aren't counted, often outweigh it.", "The gradient at Pt1, Pt2 and Pt3 is what is left of large parts that cancel.", "At Y, Ti, Ge1 and Ge2, a coarser mesh of k-points may change the gradient by up to a quarter, or by 0.04 × 10²¹ V/m² where it is small.", "We haven't compared a gradient at Pt1, Pt2 and Pt3 with measurement, so the known error doesn't cover it.", "The remaining notes are on the crystal's structure and ground state.", "The magnetic order is undecided, since the lowest states are too close to rank with confidence. DFT often gives a metal weak moments that the real one lacks, so this one's may not be real.", "Spin–orbit coupling takes the ground state's largest spin moment from 0.30 to 0.16 μB."]}, "run_times": {"this_property": ["r²SCAN single point with electric field gradients (10 atoms, 2,250 k-points, spin-polarised): 5.3 min on 16 vCPUs (Intel Xeon).", "r²SCAN single point with electric field gradients on a coarser k-mesh as a check (10 atoms, 968 k-points, spin-polarised): 3.6 min on 4 vCPUs (Intel Xeon).", "r²SCAN single point (10 atoms, 576 k-points, spin-polarised): 49 s on 16 vCPUs (AMD EPYC).", "Together these used 1.9 vCPU-hours."]}}